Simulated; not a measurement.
{"reaction": "SiCl4(thf) → SiCl4 + THF", "what": "Loss of thf from tetrachloro(tetrahydrofuran)silicon as a neutral molecule, in the gas", "ligands": {"thf": "tetrahydrofuran"}, "about": "Each species is calculated as one uncharged molecule in vacuum, in its lowest form found, whatever its form in a real solid, liquid or vapour. Molecules are chosen to fill series, and some have never been made.", "series": ["Loss of thf from MCl4(thf) as a neutral molecule, in the gas", "Loss of L from SiCl4L as a neutral molecule, in the gas"], "method": {"program": "The DFT code, in Gaussian basis sets, with all electrons and scalar relativity (X2C).", "structures": "Shapes, conformers and spins were searched with the learned potential OrbMol-v2. The lowest few of each spin were then relaxed in PBE0-D3(BJ), which also gave the harmonic vibrations. That used x2c-TZVPPall on C and H, and the energies' basis on other atoms.", "energies": "Single points on those structures, each with a search for lower electronic states, in x2c-TZVPPall (quadruple zeta from K on) with added diffuse functions, and with no counterpoise correction. Open shells are unrestricted, and so is a singlet where that lowers it. Each species has the spin that is lowest in ωB97M-V, which is the main method. ωB97M(2) is a double hybrid.", "CCSD(T)": "On restricted Hartree–Fock orbitals, in x2c-TZVPPall, plus MP2's change on going to x2c-QZVPPall with added diffuse functions. Hf to Hg instead have cc-pwCVTZ-PP and cc-pwCVQZ-PP, with core potentials. The valence is correlated, with any shells just under it, and the rest is frozen. It isn't extrapolated to a complete basis.", "thermal_terms": "An ideal gas at 1 bar, of rigid rotors with PBE0-D3(BJ)'s unscaled harmonic vibrations. The entropy of modes under about 100 cm⁻¹ is damped by Grimme's formula. Only one conformer counts, so entropies and free energies of floppy molecules are rough. All the methods share these terms, and the spin–orbit shift.", "charges_and_bond_orders": "Intrinsic charges and spin populations come from the DFT code's own form of intrinsic atomic orbitals, and bond orders are Wiberg–Mayer indices in similar orbitals.", "spin_orbit_coupling": "Only degenerate radicals' first-order lowering is counted, from their PBE0 orbitals, or for a free atom from the DFT code's built-in PBE atom."}, "check_against_measurements": "This reaction counts as unchecked, as the check had too few cases like it. On 25 measured binding enthalpies of neutral ligands (mostly CO on transition metals, and amines and ethers on group 13), ωB97M-V is off by a mean of 13 kJ/mol (12%), and misses the marks that were set beforehand.", "check_of_the_search": "Of 139 random reactions that were searched again, with 2.5 times the effort and other random starts, 0 of 263 species and 2 of 32 saddles came out over 4 kJ/mol lower. The largest fall in a barrier was 41 kJ/mol (13%). The reaction enthalpies moved by a mean of 0.1 kJ/mol (0.04%). That leaves out 1 whose repeat hadn't ended.", "products_less_reactants": {"enthalpy_at_298_K_kJ_per_mol": {"ωB97M-V": 15.7, "PBE0-D3(BJ)": 12.9, "r²SCAN-D4": 13.4, "ωB97M(2)": 14.9, "CCSD(T)": 14.7}, "agreement": "The 5 values agree on its sign. They span 3 kJ/mol, or 18% of ωB97M-V's.", "its_parts_kJ_per_mol": {"ωB97M-V electronic energy": 21.1, "spin–orbit shift": 0.0, "PBE0-D3(BJ) zero-point energy": -2.6, "heating to 298 K": -2.8}, "PBE0-D3(BJ)_entropy_at_298_K_J_per_mol_K": 135, "ωB97M-V_Gibbs_energy_at_1_bar_kJ_per_mol": {"298 K": -25, "500 K": -56, "700 K": -87}, "D3(BJ)_dispersion's_part_of_PBE0's_value_kJ_per_mol": 15.2}, "the_broken_bond_in_PBE0-D3(BJ)": {"ligand": "thf", "binds": "not bonded to the centre", "distances_Å": {"Si–O": 3.323}, "bond_order": 0.0, "ligand's_intrinsic_charge_e": 0.0, "ligand's_Bader_charge_e": 0.0, "electronic_energy_to_part_the_unrelaxed_fragments_kJ_per_mol": 19, "their_relaxation_afterwards_kJ_per_mol": {"the rest": -1, "the ligand": 0}}, "ceilings_on_the_rate": {"method": "A rough ceiling, as no path was searched: the equilibrium constant, times the rate at which the two products would rejoin if every collision of hard spheres 5 Å across did so, and at most kT/h. A barrier to rejoining, a change of spin or the need to line up makes the real rate lower, perhaps by powers of ten. It's the forward rate alone, in the high-pressure limit, so a small molecule at a reactor's pressure can be far slower, and a surface far faster. The rates aren't checked against measurements, and an error of 10 kJ/mol changes one 8-fold at 300 °C. The methods share their entropies, whose error can be tenfold too, and isn't in the spread.", "200 °C": "In every method it's at the cap that kT/h sets, 10^13.0 per s, so the energies don't limit it.", "300 °C": "In every method it's at the cap that kT/h sets, 10^13.1 per s, so the energies don't limit it.", "400 °C": "In every method it's at the cap that kT/h sets, 10^13.1 per s, so the energies don't limit it."}, "species": [{"species": "SiCl4(thf)", "name": "tetrachloro(tetrahydrofuran)silicon", "formula": "C4H8Cl4OSi", "spin": "singlet", "starts_relaxed": {"by the learned potential": 40, "by DFT, until clearly higher": 5}, "in_PBE0-D3(BJ)": {"bonds_to_the_centre": [{"ligand": "Cl", "count": 4, "distances_Å": {"Si–Cl": 2.027}, "bond_order": 0.9, "relaxed_force_constant_N_per_m": 298, "ligand's_intrinsic_charge_e": -0.29}, {"ligand": "thf", "count": 1, "binds": "not bonded to the centre", "distances_Å": {"Si–O": 3.323}, "bond_order": 0.0, "ligand's_intrinsic_charge_e": 0.0}], "angles_degrees": {"Cl–Si–Cl": [108, 111]}, "centre's_charge_e": {"intrinsic": 1.13, "Bader": 2.96}, "dipole_moment_D": 2.27, "highest_filled_level_eV": -7.23, "orbital_gap_eV": 6.52, "zero_point_energy_kJ_per_mol": 329.1, "entropy_at_298_K_J_per_mol_K": 493, "strongest_harmonic_infrared_bands_[cm⁻¹,km/mol]": [[600, 214], [617, 147], [625, 149], [1128, 88], [3014, 74]], "atoms_Å": "Si 0.000 0.000 0.000; Cl 1.871 0.254 -0.735; Cl -1.016 -1.360 -1.094; Cl -0.971 1.777 -0.142; Cl 0.064 -0.526 1.949; C 3.270 -4.090 -0.926; C 3.942 -3.132 0.049; C 2.799 -2.810 0.997; O 1.605 -2.900 0.228; C 1.886 -3.477 -1.040; H 3.209 -5.092 -0.493; H 3.779 -4.164 -1.887; H 4.269 -2.230 -0.473; H 4.804 -3.561 0.561; H 2.748 -3.531 1.821; H 2.866 -1.807 1.425; H 1.104 -4.203 -1.272; H 1.866 -2.694 -1.808"}}, {"species": "SiCl4", "name": "silicon tetrachloride", "formula": "Cl4Si", "spin": "singlet", "starts_relaxed": {"by the learned potential": 16, "by DFT, until clearly higher": 3}, "in_PBE0-D3(BJ)": {"bonds_to_the_centre": [{"ligand": "Cl", "count": 4, "distances_Å": {"Si–Cl": 2.022}, "bond_order": 0.91, "relaxed_force_constant_N_per_m": 307, "ligand's_intrinsic_charge_e": -0.28}], "angles_degrees": {"Cl–Si–Cl": [109, 110]}, "centre's_charge_e": {"intrinsic": 1.13, "Bader": 2.96}, "dipole_moment_D": 0.0, "highest_filled_level_eV": -9.56, "orbital_gap_eV": 8.68, "zero_point_energy_kJ_per_mol": 19.2, "entropy_at_298_K_J_per_mol_K": 332, "strongest_harmonic_infrared_bands_[cm⁻¹,km/mol]": [[216, 16], [619, 517]], "atoms_Å": "Si 0.000 0.000 0.000; Cl 1.470 -1.113 -0.829; Cl 0.622 1.916 0.169; Cl -0.445 -0.730 1.832; Cl -1.647 -0.074 -1.170"}}, {"species": "THF", "name": "tetrahydrofuran", "formula": "C4H8O", "smiles": "C1CCOC1", "spin": "singlet"}], "notes_on_the_results": {"remarks": ["In the lowest form found, thf is only loosely held, over 1.3 times the sum of the covalent radii from the centre."]}, "run_times": ["search over shapes, conformers and spins, with the learned potential OrbMol-v2, 3 runs (5 to 18 atoms): 16 to 175 s each on 4 vCPUs (AMD EPYC, Intel Xeon).", "PBE0-D3(BJ) relaxations and vibrations, in the DFT code (18 atoms): 528 s on 8 vCPUs (AMD EPYC).", "single points in four functionals, with PBE0's charges and bond orders, in the DFT code (18 atoms): 108 s on 8 vCPUs (AMD EPYC).", "PBE0-D3(BJ) relaxations and vibrations, in the DFT code, 2 runs (5 to 13 atoms): 22 to 87 s each on 4 vCPUs (AMD EPYC).", "single points in four functionals, with PBE0's charges and bond orders, in the DFT code, 2 runs (5 to 13 atoms): 20 to 46 s each on 4 vCPUs (AMD EPYC).", "CCSD(T) in a triple-zeta basis, and MP2 in a quadruple-zeta one, in the DFT code (18 atoms): 644 s on 32 vCPUs (Intel Xeon).", "CCSD(T) in a triple-zeta basis, and MP2 in a quadruple-zeta one, in the DFT code (5 atoms): 15 s on 8 vCPUs (AMD EPYC).", "CCSD(T) in a triple-zeta basis, and MP2 in a quadruple-zeta one, in the DFT code (13 atoms): 18 s on 16 vCPUs (AMD EPYC).", "PBE0-D3(BJ) single points of the two unrelaxed fragments, in the DFT code (5 atoms): 8 s on 8 vCPUs (AMD EPYC)."]}